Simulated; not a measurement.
{"fragment": "Co(acac)3", "formula": "CoC15H21O6", "covered_by": "N(CH3)2*, 3 in the cell, or 1.9 a nm²", "abbreviations": {"acac": "acetylacetonate, C5H7O2"}, "face": "CoSi(100)", "about": "Part of a network of reactions for the thermal atomic layer deposition of CoSi on itself. The slab was cut from the crystal at rev-vdW-DF2's lattice (a = 4.419 Å), and is 7.5 Å thick, with its lowest 50% of atoms held and Co and Si outermost. In rev-vdW-DF2 it had the lowest surface energy, by only 1 to 3%, of 29 endings of 6 low-index faces that aren't polar, each in its smallest cell, at chemical potentials midway between those of the film's equilibria with its two neighbouring solids. In rev-vdW-DF2's tests of this slab with Cl, CO and an adatom, a finer k-mesh than the energies' moved an energy of adsorption by up to 0.008 eV (0.5%), a wider cell (where the site was the same) by 0.005 eV (0.3%), and more held layers by 0.01 eV (0.7%), where the percentages are of those energies' mean size. The clean slab has no moment in rev-vdW-DF2, but r²SCAN+rVV10 has a magnetic state that is 20 meV an atom lower, which isn't used.", "method": "Plane-wave PAW DFT in our DFT code. rev-vdW-DF2 made the structures and vibrations, from starts that learned potentials proposed, and r²SCAN+rVV10, optB88-vdW and RPBE are single points on those structures. optB88-vdW is close kin to rev-vdW-DF2, so their agreement shows little. RPBE has no dispersion, so it binds large fragments too weakly, to the slab and to each other. A star marks what is adsorbed. Energies are electronic, with no zero-point energy unless they say so. PET-MAD ran with D3 dispersion. The slab is Co64Si64, with its lowest 64 atoms held, in a cell of 1.56 nm² by 32.5 Å, with a dipole correction. Its k-mesh is 2×2 shifted for structures and 2×2 shifted for energies, which are extrapolated from a Gaussian smearing of 0.2 eV. Each energy had a search for lower electronic states. rev-vdW-DF2's also tested for a magnet, and the other methods have spin only where it found one. In a bond or a structure the slab's atoms are marked (s) and the layer's (l), and z is from the slab's highest atom under the layer alone. Atoms count as bonded within 1.22 times the sum of their covalent radii plus 0.1 Å, and hollows of different stacking aren't told apart. Wavenumbers are with the slab held still, so by the reduced mass the stretch of a bond to one of its atoms is too low, by up to about half where that atom is much the lighter. The layer is held still too, so the stretch of a heavy atom's bond to one of its light atoms can be several times too low. The layer's copies are spectators, and whatever the equation names is added to them. Every structure has that same count, which stay whole on the slab but are arranged anew, and its energy is taken against the layer alone, as its own search arranged it, which needn't be the lowest way. What is added can squeeze the spectators into the rest of a small cell, which can cost more than on a wide face at this coverage. Only a metal atom that is added, bare or in a complex, may bond to spectators, and not if one of its ligands is their like. Any other bond to one counts as another species, and so as another step. Whether such a layer would form, or last at a process's temperature, isn't tested here.", "the_layer_alone_in_rev-vdW-DF2": {"copies_by_their_bonds": {"N to 1 Co and 1 Si": 3}}, "known_errors": ["Against 9 binding energies of H, O and small molecules on Ru, Rh and Ir, derived from measurements, the mean absolute error was 0.33 eV (29% of the mean size) in rev-vdW-DF2, 0.49 (43%) in r²SCAN+rVV10, 0.33 (29%) in optB88-vdW and 0.29 (25%) in RPBE. In rev-vdW-DF2, all of them were too strong. RPBE's error is mostly that of NH₃ and two alkanes, which it binds too weakly or not at all. In rev-vdW-DF2, 7 differences between them of over 0.2 eV (0.61 on average) were 25% off, and 100% had the right sign. So rev-vdW-DF2 missed our pass mark (0.2 eV and 25%, with differences under 50% off and 85% right in sign). Trends between faces are barely tested. No measured case had a halogen, a precursor or a large ligand, or was on Mo or a compound.", "In all 26 whole reactions that were checked against tabulated enthalpies (of metal halides, carbonyls and RuO₄), all four methods put the way from the gaseous precursor to the film too far uphill, by a mean 1.6 to 1.9 eV a molecule (47% to 57% of the mean size). Their spread doesn't show this error, and how it's shared among the steps is unknown.", "That check is of clean faces. Among spectators only two values were checked, water's binding among O on Ru and CO's barrier to burning among O on Rh (with 0.44 of a layer, against the measured 0.5), and the mean absolute error was 0.18 eV (20% of the mean size) in rev-vdW-DF2, 0.33 (37%) in r²SCAN+rVV10, 0.18 (21%) in optB88-vdW and 0.27 (30%) in RPBE. These are too few for a pass.", "A lower arrangement may exist. A fragment that is no step's reactant has seldom had such a start.", "Of 161 random states and tops on covered faces, a search twice as long from another seed found one lower by over 0.1 eV for 29 (18%), by 1.12 eV at most, and only a higher one for 25. It found one for 1 of the 2 that had none.", "In 14 random cases with no spin in the narrower cells, VASP's r²SCAN+rVV10 gave the saddles' heights over their two ends within 0.008 eV of this program's on average (1.0% of their mean size), and 0.04 eV at worst."], "search": "The learned potential PET-MAD relaxed 56 starts, and then 32 changes to the lowest. The starts brought the free molecule down onto the layer or into a hole in it, or took its poses from the clean face, so a lower form may lie behind a barrier. Another learned potential relaxed the lowest again. DFT relaxed 5 of the proposed structures.", "reaction": "Co(acac)3(g) → Co(acac)3*", "its_energy_eV": {"covered": {"rev-vdW-DF2": -1.11, "r²SCAN+rVV10": -1.56, "optB88-vdW": -1.36, "RPBE": 2.84, "range": "4.40 eV, 256% of their mean size (0.45 eV without RPBE)", "signs": "differ, but only by RPBE's"}, "clean": {"rev-vdW-DF2": -2.16, "r²SCAN+rVV10": -2.54, "optB88-vdW": -2.31, "RPBE": 0.79}}, "rise_from_the_clean_face_eV": {"rev-vdW-DF2": 1.05, "r²SCAN+rVV10": 0.99, "optB88-vdW": 0.96, "RPBE": 2.05, "range": "1.09 eV, 86% of their mean size (0.09 eV without RPBE)", "signs": "agree"}, "in_rev-vdW-DF2": {"bonded": "C to 1 Co (×2); O to 1 Si; O to 1 Co", "bonded_on_the_clean_face": "C to 1 Co (×2); O to 1 Si; O to 1 Co", "bonds_to_the_slab_Å": {"C8–Co(s)": [2.11], "C10–Co(s)": [2.06], "O15–Si(s)": [1.79], "O29–Co(s)": [2.04]}, "own_bonds_Å": {"C2–C6": 1.5, "Co1–O7": 1.92, "C6–O7": 1.28, "C6–C8": 1.43, "C8–C10": 1.44, "C10–C11": 1.5, "Co1–O15": 1.93, "C10–O15": 1.43, "C16–C20": 1.5, "Co1–O21": 1.9, "C20–O21": 1.28, "C20–C22": 1.41, "C22–C24": 1.4, "C24–C25": 1.5, "Co1–O29": 1.92, "C24–O29": 1.33, "C30–C34": 1.51, "Co1–O35": 1.89, "C34–O35": 1.28, "C34–C36": 1.4, "C36–C38": 1.4, "C38–C39": 1.51, "Co1–O43": 1.9, "C38–O43": 1.28}, "bader_charge_e": -0.96, "bader_charges_e": {"Co1": 1.4, "C2": -0.02, "C6": 0.77, "O7": -1.07, "C8": -0.12, "C10": 0.31, "C11": 0.03, "O15": -1.23, "C16": 0.01, "C20": 0.75, "O21": -1.05, "C22": -0.04, "C24": 0.59, "C25": 0.01, "O29": -1.08, "C30": 0.02, "C34": 0.75, "O35": -1.07, "C36": -0.05, "C38": 0.76, "C39": 0.02, "O43": -1.07}, "work_function_eV": {"the_layer_alone": 3.86, "with_it": 3.17}, "to_the_nearest_spectators_Å": ["H27–H(l) 1.97", "O29–H(l) 2.15", "H9–C(l) 2.35"], "structure_Å": "Co1 0.00 0.00 3.17; C2 0.55 4.11 2.89; H3 1.40 4.05 3.58; H4 -0.23 4.79 3.28; H5 0.90 4.57 1.93; C6 -0.02 2.75 2.60; O7 0.73 1.76 2.89; C8 -1.35 2.67 2.08; H9 -1.98 3.50 2.38; C10 -2.02 1.44 1.76; C11 -3.33 1.08 2.39; H12 -3.13 0.49 3.30; H13 -3.95 0.46 1.72; H14 -3.88 1.99 2.66; O15 -1.17 0.30 1.67; C16 -1.37 -3.94 3.26; H17 -1.95 -4.02 2.31; H18 -2.08 -3.79 4.08; H19 -0.83 -4.89 3.38; C20 -0.43 -2.78 3.14; O21 -0.92 -1.64 3.44; C22 0.91 -2.98 2.75; H23 1.32 -4.00 2.81; C24 1.77 -1.95 2.36; C25 3.24 -2.07 2.63; H26 3.40 -1.70 3.66; H27 3.56 -3.12 2.57; H28 3.85 -1.49 1.93; O29 1.31 -0.76 1.99; C30 -2.06 1.94 6.23; H31 -1.79 2.25 7.25; H32 -2.32 2.83 5.63; H33 -2.96 1.30 6.27; C34 -0.94 1.19 5.55; O35 -1.22 0.79 4.37; C36 0.27 0.98 6.22; H37 0.39 1.37 7.22; C38 1.32 0.22 5.67; C39 2.58 -0.02 6.46; H40 2.52 0.40 7.47; H41 3.43 0.43 5.93; H42 2.77 -1.11 6.52; O43 1.31 -0.31 4.51; Co(s) -1.75 2.51 0.02; Si(s) -0.71 0.32 -0.06; Co(s) 1.40 -0.71 -0.05; H(l) 3.48 -5.02 3.05; H(l) 2.79 0.78 1.69; C(l) -3.43 5.35 2.29"}, "run_times": ["a search for a fragment's layers with the learned potential PET-MAD (218 atoms): 4,322 s on 16 vCPUs (AMD EPYC).", "anneals by molecular dynamics, and relaxations with a learned potential, and not DFT (155 atoms): 152 s on one shared H100.", "relaxations with a learned potential, and not DFT, 2 runs (155 to 198 atoms): 2 to 4 s each on one shared H100.", "rev-vdW-DF2 relaxation of a slab in our DFT code, 9 runs (155 to 198 atoms): 163 to 4,401 s each on 16 vCPUs (AMD EPYC, Intel Xeon).", "rev-vdW-DF2 single point on a slab in our DFT code, with a search for lower electronic states, 5 runs (155 to 198 atoms): 73 to 6,575 s each on 16 vCPUs (AMD EPYC, Intel Xeon).", "a search for a fragment's poses with the learned potential PET-MAD (171 atoms): 3,131 s on 16 vCPUs (AMD EPYC).", "a search for a fragment's poses among spectators with the learned potential PET-MAD (198 atoms): 1,111 s on 16 vCPUs (AMD EPYC).", "r²SCAN+rVV10 single point on a slab in our DFT code, with a search for lower electronic states, 2 runs (155 to 198 atoms): 275 to 981 s each on 16 vCPUs (AMD EPYC, Intel Xeon).", "optB88-vdW single point on a slab in our DFT code, with a search for lower electronic states, 2 runs (155 to 198 atoms): 70 to 150 s each on 16 vCPUs (AMD EPYC, Intel Xeon).", "RPBE single point on a slab in our DFT code, with a search for lower electronic states, 2 runs (155 to 198 atoms): 60 to 106 s each on 16 vCPUs (AMD EPYC, Intel Xeon).", "rev-vdW-DF2 force constants of an adsorbate by finite differences in our DFT code, 8 runs (198 atoms): 1,121 to 3,581 s each on 16 vCPUs (AMD EPYC, Intel Xeon)."]}